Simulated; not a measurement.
{"formula": "MgTiO3", "space_group": "R-3", "property": "the optical frequencies, with the atoms that move in each", "method": {"name": "lattice dynamics at Γ, starting from the crystal as relaxed in BLYP", "program": "our DFT code", "run_in": "BLYP", "as_run": ["Our DFT code calculated the vibrations at Γ by perturbation theory in BLYP, for the relaxed crystal."], "in_general": "The harmonic frequencies at the zone centre of the primitive cell are calculated in the ground state's own method and magnetic order, for a metal or an insulator. They leave out the longitudinal shift, anharmonicity and the rest of the zone, so they can't show that a crystal is stable. Against 15 or more crystals' measurements, r²SCAN's and HSE06's highest frequency was typically 2 or 3% off, more if soft. Our DFT code gives the force constants, or VASP the forces on displaced atoms, from which our own scripts take them. The scripts impose the crystal's symmetry and the acoustic sum rule, and find the modes."}, "notes": ["Our DFT code calculated the vibrations at Γ by perturbation theory in BLYP, for the relaxed crystal."], "structure": {"cell": {"a": 5.128, "c": 14.165}, "sites": [["Mg", "6c", 0, 0, 0.1455], ["Ti", "6c", 0, 0, 0.3572], ["O", "18f", 0.0156, 0.3705, 0.92]], "relaxed_in": "BLYP", "starting_structure": "a measured one from the Crystallography Open Database"}, "values": {"lowest_optical_vibration_at_Γ_in_cm⁻¹": 209, "highest_vibration_at_Γ_without_the_longitudinal_shift_in_cm⁻¹": 681}, "notes_on_the_results": {"notes": ["Optical vibrations at Γ in cm⁻¹, each with the element that has the largest share of its kinetic energy: 209 (70% Ti), 236 (×2, 50% O), 263 (×2, 73% O), 281 (71% Mg), 284 (50% O), 294 (×2, 59% Mg), 297 (×2, 61% O), 322 (×2, 73% Mg), 379 (100% O), 382 (58% O), 416 (×2, 93% O), 454 (×2, 64% O), 456 (99% O), 463 (61% O), 516 (×2, 85% O), 611 (×2, 82% O), 675 (92% O), 681 (98% O). In a polar crystal these are the transverse frequencies.", "Each element's frequency in cm⁻¹, if one of its atoms moved in every primitive cell, all in step, with the other atoms held, as a root mean square over sites and directions: Mg 292, Ti 336 and O 440. The root mean square of all the frequencies at Γ, with the three acoustic ones as zero, is 395 cm⁻¹."]}, "run_times": {"this_calculation": ["Our DFT code, BLYP DFPT Γ-point phonons with their ground state (10 atoms, 98 k-points): 51 s on 16 vCPUs (Intel Xeon)."]}}